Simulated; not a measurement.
{"material": "P4₂/mnm IrO₂(110) on R-3m Sb(0001)", "family": "joints between two conductors", "design": {"substrate": "Sb", "film": "IrO2", "fit": 1}, "method": "One abrupt interface between two stoichiometric slabs in vacuum, at 0 K, with the film strained to the substrate. Indices are on the axes of each space group's standard setting. Each crystal was relaxed beforehand in r²SCAN+rVV10 in VASP. The learned potential PET-MAD ranked its faces and endings, and with D3 chose the arrangement, and but for magnetic metals and some other magnets set the film's thinning and inner displacements and each slab's far face, which DFT holds as they are. r²SCAN+rVV10 in our DFT code (PAW, 480 eV, dipole correction) relaxed up to 6 Å on each side of the interface, and the same atoms of each slab alone, for up to three pairs of endings. The values are those of the pair with the highest work of separation less the cost of its two cuts, which is the potential's less what the bare slabs gain in DFT.", "check_against_measurements": {"summary": "The works were compared with published values for 30 pairs. The 6 pairs of solid elements, whose values rest on estimated surface energies, were 0.27 J/m² off (root mean square), but the 24 of a metal on a carbide, nitride or boride, mostly measured as liquid drops and then raised by 28% (the median by which the solid metals' calculated surface energies exceed their liquids' measured surface tensions), were 1.3 J/m² too high on average, and their differences hardly beat predicting none (1.15 against 1.26 J/m²). The work functions of 41 faces, nearly all of elements, were 0.31 eV off, and 0.11 eV too low on average. Works between other compounds, and the distance, are unchecked. About a fifth of the library was added after this comparison: most of its magnets, ordered alloys and semimetals, every crystal of over 24 atoms, and those with Pr, Nd or a noble gas.", "properties": {"work of separation": {"bar": "missed, with an error in a change of 1.18 J/m², against a bar of 0.45 and 1.44 for predicting no change", "least_change_taken_as_resolved": "1.45 J/m²"}, "contact potential": {"bar": "missed, with an error in a change of 0.41 eV, against a bar of 0.30 and 0.82 for predicting no change", "least_change_taken_as_resolved": "0.45 eV"}}}, "warnings": ["Nothing tests how far the two crystals would react in time, or whether this interface could be grown. Other faces, endings or oxygen contents can give very different values."], "caution": "Some of these results are doubtful; see the notes after them.", "substrate": {"formula": "Sb", "space_group": "R-3m", "lattice_lengths_A": [4.33, 4.33, 11.337], "face": "(0001)", "cells_in_the_ending": 1, "outer_planes_before_relaxing": "Sb, Sb at 1.5 Å", "bare_work_function_eV": 4.27}, "film": {"formula": "IrO2", "space_group": "P4_2/mnm", "lattice_lengths_A": [4.47, 4.47, 3.159], "face": "(110)", "cells_in_the_ending": 1, "outer_planes_before_relaxing": "O, Ir₂O₂ at 1.2 Å, O at 2.4 Å", "on_the_relaxed_bare_face": "each element's outermost atom lies at a depth of 0.0 Å for O and 1.2 Å for Ir", "note": "The lattice lengths are the unstrained crystal's, and the bare levels the strained film's.", "bare_work_function_eV": 6.02}, "fit": "5 cells of IrO₂(110) on 6 of Sb(0001), with [1-1-2] along [1-210], in 97.4 Å² and 168 atoms; the film is strained by +0.7% and −3.1% in the plane and +0.6% along its normal", "values": {"work_of_separation_J_per_m2": 1.38, "shortest_distance_across_A": 2.01, "contact_potential_eV": 1.76}, "standard_errors": {}, "definitions": {"work_of_separation_J_per_m2": "The energy to part the interface into two relaxed slabs, with the film still strained.", "shortest_distance_across_A": "The shortest distance between an atom of the substrate and one of the film.", "contact_potential_eV": "The film's work function less the substrate's, on the bare faces that join."}, "search": ["the learned potential PET-MAD, with D3's dispersion, relaxed 32 placings, and has a work of separation of 1.40 J/m² for this one", "Sb ends, before relaxing and in one cell of its face, in Sb, Sb at 1.5 Å", "IrO₂ ends, before relaxing and in one cell of its face, in O, Ir₂O₂ at 1.2 Å, O at 2.4 Å"], "other_endings": [], "bonding": "shortest distance across 2.01 Å (O–Sb, the film's atom first); contacts within 1.17 times their covalent radii and 0.7 Å of both atoms' shortest: O–Sb 5.1 per nm² at 2.01–2.20 Å, Ir–Sb 5.1 per nm² at 2.60–2.75 Å", "structure": {"cell_A": [[-8.659, 0.0, 0.0], [2.165, -11.249, 0.0], [0.0, 0.0, 40.32]], "symbols": "Sb Sb Sb Sb Sb Sb Sb Sb Sb Sb Sb Sb Sb Sb Sb Sb Sb Sb Sb Sb Sb Sb Sb Sb Sb Sb Sb Sb Sb Sb Sb Sb Sb Sb Sb Sb Sb Sb Sb Sb Sb Sb Sb Sb Sb Sb Sb Sb O Ir Ir O O O O Ir Ir O O O O Ir Ir O O O O Ir Ir O O O O Ir Ir O O O O Ir Ir O O O O Ir Ir O O O O Ir Ir O O O O Ir Ir O O O O Ir Ir O O O O Ir Ir O O O O Ir Ir O O O O Ir Ir O O O O Ir Ir O O O O Ir Ir O O O O Ir Ir O O O O Ir Ir O O O O Ir Ir O O O O Ir Ir O O O O Ir Ir O O O", "substrate_atoms": 48, "positions_from_the_learned_potential_A": [[-4.33, -7.49, 6.94], [-2.16, -6.24, 8.44], [-4.32, -5.0, 10.76], [-2.16, -3.75, 12.25], [-2.16, -6.25, 14.51], [-4.22, -4.98, 16.1], [-4.31, -7.52, 18.03], [-2.31, -6.62, 19.88], [-6.49, -3.74, 6.94], [-4.33, -2.49, 8.44], [-6.49, -1.25, 10.76], [-4.33, -0.0, 12.25], [-4.33, -2.5, 14.51], [-6.49, -1.25, 16.05], [-6.48, -3.71, 18.03], [-4.33, -3.52, 20.16], [0.0, -7.49, 6.94], [-6.49, -6.24, 8.44], [0.0, -5.0, 10.76], [-6.49, -3.75, 12.25], [-6.49, -6.25, 14.51], [0.05, -4.99, 16.03], [-0.0, -7.49, 18.12], [-6.47, -6.25, 19.51], [-2.16, -3.74, 6.94], [0.0, -2.49, 8.44], [-2.16, -1.25, 10.76], [-0.0, -0.0, 12.25], [0.0, -2.5, 14.51], [-2.18, -1.26, 16.04], [-2.15, -4.1, 18.46], [0.43, -3.09, 20.18], [-2.16, -11.24, 6.94], [0.0, -9.99, 8.44], [-2.16, -8.75, 10.76], [-0.0, -7.5, 12.25], [0.0, -10.0, 14.51], [-2.19, -8.77, 16.01], [-4.86, -0.33, 19.27], [-0.71, -9.55, 19.98], [-6.49, -11.24, 6.94], [-4.33, -9.99, 8.44], [-6.49, -8.75, 10.76], [-4.33, -7.5, 12.25], [-4.33, -10.0, 14.51], [-6.55, -8.75, 15.99], [-0.87, -0.41, 19.98], [-5.09, -9.94, 19.41], [-7.07, -2.41, 33.38], [-0.57, -4.65, 32.13], [-5.98, -3.53, 32.22], [-7.3, -4.94, 32.24], [-0.33, -6.61, 32.26], [-7.07, -2.41, 30.95], [-0.64, -4.72, 30.21], [-7.1, -2.44, 29.0], [0.48, -5.82, 29.0], [-0.83, -7.22, 28.98], [-6.87, -4.41, 29.03], [-0.6, -4.69, 27.77], [-7.1, -2.44, 27.03], [-0.6, -4.69, 25.81], [-6.02, -3.57, 25.8], [-7.33, -4.98, 25.8], [-0.38, -6.66, 25.79], [-7.06, -2.4, 24.59], [-0.59, -4.68, 23.85], [-7.15, -2.46, 22.54], [0.49, -5.81, 22.62], [-0.82, -7.23, 22.59], [-6.85, -4.42, 22.53], [-0.55, -4.65, 21.31], [-0.58, -0.16, 33.38], [-2.73, -2.4, 32.13], [-8.14, -1.28, 32.22], [-0.8, -2.69, 32.24], [-2.5, -4.36, 32.26], [-0.57, -0.16, 30.95], [-2.8, -2.47, 30.21], [-0.6, -0.19, 29.0], [-1.69, -3.57, 29.0], [-3.0, -4.97, 28.98], [-0.38, -2.16, 29.03], [-2.77, -2.44, 27.77], [-0.61, -0.2, 27.03], [-2.77, -2.45, 25.82], [-8.18, -1.31, 25.81], [-0.83, -2.72, 25.8], [-2.54, -4.42, 25.8], [-0.58, -0.17, 24.59], [-2.8, -2.46, 23.87], [-0.62, -0.19, 22.53], [-1.71, -3.57, 22.63], [-2.99, -4.99, 22.57], [-0.42, -2.14, 22.66], [-2.84, -2.45, 21.33], [-4.91, -4.66, 33.38], [-7.06, -6.9, 32.13], [-3.82, -5.78, 32.22], [-5.13, -7.19, 32.24], [-6.83, -8.86, 32.26], [-4.9, -4.66, 30.95], [-7.13, -6.97, 30.21], [-4.93, -4.69, 29.0], [-6.02, -8.07, 29.0], [1.33, -9.47, 28.98], [-4.71, -6.66, 29.03], [-7.1, -6.94, 27.77], [-4.94, -4.69, 27.03], [-7.1, -6.95, 25.8], [-3.86, -5.82, 25.79], [-5.17, -7.23, 25.81], [-6.87, -8.91, 25.81], [-4.98, -4.74, 24.56], [-7.08, -6.96, 23.84], [-4.91, -4.67, 22.51], [-6.0, -8.06, 22.58], [1.34, -9.48, 22.54], [-4.69, -6.64, 22.43], [-7.16, -7.01, 21.32], [-2.74, -6.91, 33.38], [-4.9, -9.15, 32.13], [-1.65, -8.03, 32.22], [-2.97, -9.44, 32.24], [-4.66, -11.11, 32.26], [-2.74, -6.91, 30.95], [-4.97, -9.22, 30.21], [-2.77, -6.94, 29.0], [-3.85, -10.32, 29.0], [-7.33, -0.47, 28.98], [-2.54, -8.91, 29.03], [-4.93, -9.19, 27.77], [-2.77, -6.94, 27.03], [-4.93, -9.19, 25.8], [-1.69, -8.07, 25.79], [-3.0, -9.47, 25.81], [-4.7, -11.16, 25.82], [-2.81, -6.98, 24.55], [-4.93, -9.19, 23.84], [-2.75, -6.93, 22.52], [-3.85, -10.33, 22.62], [-7.34, -0.49, 22.49], [-2.54, -8.9, 22.55], [-4.86, -9.19, 21.26], [-0.58, -9.16, 33.38], [-4.9, -0.15, 32.13], [0.51, -10.28, 32.22], [-2.97, -0.44, 32.24], [-4.66, -2.11, 32.26], [-0.57, -9.16, 30.95], [-4.97, -0.22, 30.21], [-0.6, -9.19, 29.0], [-3.85, -1.32, 29.0], [-5.16, -2.72, 28.98], [-0.38, -11.16, 29.03], [-4.93, -0.19, 27.77], [-0.61, -9.19, 27.03], [-4.93, -0.19, 25.82], [0.48, -10.31, 25.81], [-3.0, -0.47, 25.8], [-4.7, -2.16, 25.81], [-0.59, -9.18, 24.58], [-4.95, -0.18, 23.87], [-0.61, -9.2, 22.56], [-3.86, -1.32, 22.66], [-5.2, -2.7, 22.59], [-0.39, -11.16, 22.63], [-4.94, -0.24, 21.33]], "relaxed_positions_A": [[-4.33, -7.49, 6.94], [-2.16, -6.24, 8.44], [-4.32, -5.0, 10.76], [-2.16, -3.75, 12.25], [-2.16, -6.25, 14.51], [-4.27, -5.0, 16.1], [-4.33, -7.47, 18.07], [-2.27, -6.53, 19.85], [-6.49, -3.74, 6.94], [-4.33, -2.49, 8.44], [-6.49, -1.25, 10.76], [-4.33, 0.0, 12.25], [-4.33, -2.5, 14.51], [-6.49, -1.24, 16.07], [-6.48, -3.71, 18.02], [-4.37, -3.34, 20.17], [0.0, -7.49, 6.94], [-6.49, -6.24, 8.44], [0.0, -5.0, 10.76], [-6.49, -3.75, 12.25], [-6.49, -6.25, 14.51], [0.04, -4.99, 16.07], [0.04, -7.47, 18.23], [-6.42, -6.16, 19.67], [-2.16, -3.74, 6.94], [0.0, -2.49, 8.44], [-2.16, -1.25, 10.76], [0.0, 0.0, 12.25], [0.0, -2.5, 14.51], [-2.19, -1.25, 16.04], [-2.17, -3.99, 18.48], [0.37, -3.1, 20.18], [-2.16, -11.24, 6.94], [0.0, -9.99, 8.44], [-2.16, -8.75, 10.76], [0.0, -7.5, 12.25], [0.0, -10.0, 14.51], [-2.17, -8.75, 16.03], [-4.83, -0.41, 19.33], [-0.7, -9.56, 19.99], [-6.49, -11.24, 6.94], [-4.33, -9.99, 8.44], [-6.49, -8.75, 10.76], [-4.33, -7.5, 12.25], [-4.33, -10.0, 14.51], [-6.51, -8.75, 16.01], [-0.86, -0.38, 19.95], [-5.08, -9.92, 19.49], [-7.07, -2.42, 33.4], [-0.56, -4.65, 32.15], [-5.97, -3.53, 32.23], [-7.29, -4.95, 32.25], [-0.33, -6.62, 32.28], [-7.06, -2.41, 30.97], [-0.63, -4.72, 30.23], [-7.09, -2.44, 29.02], [0.48, -5.82, 29.02], [-0.83, -7.23, 29.0], [-6.87, -4.41, 29.04], [-0.6, -4.69, 27.78], [-7.09, -2.45, 27.05], [-0.6, -4.7, 25.83], [-6.01, -3.57, 25.81], [-7.32, -4.98, 25.82], [-0.37, -6.66, 25.82], [-7.06, -2.41, 24.6], [-0.58, -4.68, 23.88], [-7.14, -2.45, 22.56], [0.49, -5.82, 22.67], [-0.82, -7.22, 22.62], [-6.86, -4.42, 22.59], [-0.55, -4.66, 21.36], [-0.57, -0.17, 33.4], [-2.73, -2.4, 32.15], [-8.14, -1.28, 32.23], [-0.8, -2.7, 32.25], [-2.49, -4.37, 32.28], [-0.57, -0.16, 30.97], [-2.8, -2.47, 30.23], [-0.6, -0.19, 29.02], [-1.68, -3.57, 29.02], [-2.99, -4.98, 29.0], [-0.37, -2.17, 29.04], [-2.76, -2.44, 27.78], [-0.6, -0.2, 27.05], [-2.76, -2.45, 25.84], [-8.17, -1.32, 25.82], [-0.83, -2.73, 25.83], [-2.54, -4.42, 25.82], [-0.58, -0.17, 24.61], [-2.79, -2.46, 23.9], [-0.6, -0.18, 22.55], [-1.7, -3.56, 22.67], [-2.98, -4.96, 22.59], [-0.41, -2.14, 22.7], [-2.79, -2.42, 21.4], [-4.9, -4.66, 33.4], [-7.06, -6.9, 32.15], [-3.81, -5.78, 32.23], [-5.13, -7.2, 32.25], [-6.82, -8.87, 32.28], [-4.9, -4.66, 30.97], [-7.12, -6.97, 30.23], [-4.93, -4.69, 29.02], [-6.01, -8.07, 29.02], [1.34, -9.48, 29.0], [-4.7, -6.66, 29.04], [-7.09, -6.94, 27.78], [-4.93, -4.7, 27.05], [-7.09, -6.95, 25.83], [-3.85, -5.82, 25.81], [-5.16, -7.23, 25.82], [-6.86, -8.91, 25.83], [-4.95, -4.73, 24.57], [-7.08, -6.96, 23.88], [-4.92, -4.66, 22.52], [-6.01, -8.07, 22.64], [1.35, -9.47, 22.6], [-4.7, -6.65, 22.48], [-7.18, -7.05, 21.41], [-2.74, -6.91, 33.4], [-4.89, -9.15, 32.15], [-1.64, -8.03, 32.23], [-2.96, -9.45, 32.25], [-4.66, -11.12, 32.28], [-2.73, -6.91, 30.97], [-4.96, -9.22, 30.23], [-2.76, -6.94, 29.02], [-3.85, -10.32, 29.02], [-7.32, -0.48, 29.0], [-2.54, -8.91, 29.04], [-4.93, -9.19, 27.78], [-2.77, -6.95, 27.05], [-4.93, -9.19, 25.82], [-1.68, -8.07, 25.81], [-2.99, -9.48, 25.83], [-4.7, -11.16, 25.83], [-2.79, -6.97, 24.56], [-4.91, -9.18, 23.86], [-2.75, -6.92, 22.53], [-3.84, -10.32, 22.65], [-7.32, -0.48, 22.54], [-2.54, -8.9, 22.59], [-4.86, -9.16, 21.33], [-0.57, -9.16, 33.4], [-4.89, -0.16, 32.15], [0.52, -10.28, 32.23], [-2.96, -0.45, 32.25], [-4.66, -2.12, 32.28], [-0.57, -9.16, 30.97], [-4.96, -0.22, 30.23], [-0.6, -9.19, 29.02], [-3.85, -1.32, 29.02], [-5.16, -2.73, 29.0], [-0.37, -11.16, 29.04], [-4.93, -0.19, 27.78], [-0.6, -9.2, 27.05], [-4.93, -0.19, 25.84], [0.49, -10.32, 25.83], [-2.99, -0.48, 25.83], [-4.7, -2.16, 25.83], [-0.59, -9.18, 24.61], [-4.94, -0.17, 23.89], [-0.6, -9.19, 22.57], [-3.85, -1.31, 22.7], [-5.18, -2.69, 22.63], [-0.37, -11.16, 22.67], [-4.92, -0.22, 21.39]], "largest_force_eV_per_A": 0.058}, "notes_on_the_results": {"warnings": ["Sb has few states at its Fermi level, which its faces, strain or doping can therefore move, and it's calculated without spin–orbit coupling.", "The joined cell has rearranged, moving an atom of Sb in Sb by 1.9 Å, and another search could end elsewhere."]}, "run_times": ["structure search with the learned potential PET-MAD and D3 (168 atoms): 347 s on 16 vCPUs (Intel Xeon).", "r²SCAN+rVV10 relaxation of a slab in our DFT code, 3 runs (48 to 168 atoms): 111 to 1,279 s each on 16 vCPUs (Intel Xeon).", "r²SCAN+rVV10 single point of a slab in our DFT code, 2 runs (120 to 168 atoms): 274 to 570 s each on 60 vCPUs (Intel Xeon).", "r²SCAN+rVV10 single point of a slab in our DFT code (48 atoms): 201 s on 16 vCPUs (Intel Xeon)."]}